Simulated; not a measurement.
{"formula": "Cs2PCl6", "space_group": "Fm-3m", "property": "refractive index and optical absorption", "method": {"name": "r²SCAN+rVV10 by independent particles, moved to HSE06's gap, without excitons, local fields, phonons or spin–orbit coupling", "program": "dft", "known_error": "We have no test on magnets, and in our tests on 54 other crystals with direct gaps over 1.2 eV, it missed the refractive index measured below the gap by 3% on average."}, "notes": ["The onsets share the error of HSE06's gap. We have no test on such magnets, and in our tests on 44 magnetic insulators of 3d metals HSE06 missed the measured gap by 0.7 eV on average.", "The remaining notes are on the crystal's structure and ground state.", "r²SCAN+rVV10 can choose the wrong magnetic order, or give one to a crystal that really has none."], "caution": "Some of these results are doubtful; see the notes after them.", "structure": {"cell": {"a": 10.088}, "sites": [["Cs", "8c", 0.25, 0.25, 0.25], ["P", "4a", 0, 0, 0], ["Cl", "24e", 0.2275, 0, 0]], "relaxed_in": "r²SCAN+rVV10", "starting_structure": "a calculated one from the Alexandria database"}, "values": {"refractive_index_at_long_wavelengths": 2.19, "electronic_permittivity": 4.79, "refractive_index_at_589_nm": 1.82, "abbe_number": null, "onset_of_direct_absorption_at_1_per_μm_eV": 1.07, "onset_above_band_gap_eV": 0.42, "onset_of_direct_absorption_at_10_per_μm_eV": 1.07, "direct_absorption_at_589_nm_per_μm": 0, "efficiency_of_an_ideal_solar_cell_0.5_μm_thick_by_direct_absorption_percent": 5.2}, "ground_state": {"method": "r²SCAN+rVV10", "program": "dft", "energy_above_hull_meV_per_atom": 0, "magnetic_order": "antiferromagnetic"}, "notes_on_the_results": {"notes": ["Every transition is moved up by 0.56 eV, which makes the least direct gap 1.07 eV, as in HSE06. The band gap in HSE06 is 0.65 eV, and without phonons nothing is absorbed between the two.", "The transition across r²SCAN+rVV10's least direct gap is weak: its Kane energy 2|p|²/m is 0.42 eV, as a mean over polarisations. No transition at that point up to 3.0 eV higher has a mean Kane energy of 1 eV. But absorption is strong just above that gap, so the transition across the least direct gap doesn't describe the edge.", "Up to 8 eV, the mean ε₂, smoothed by 0.1 eV, has peaks of 0.62 at 3.2 eV, 2.2 at 4.1 eV and 0.87 at 5.9 eV.", "The mean index rises by 0.1748 from 656 to 486 nm, for an Abbe number of 4.7, which doesn't count, since the crystal absorbs at or near those wavelengths.", "Sunlight (AM1.5G) offers 61.1 mA/cm² above the band gap of 0.65 eV, of which a film 500 nm thick on a mirror, with no reflection at its front, absorbs 16.6 by direct transitions. With only the radiative loss of a perfect absorber with that gap, a film's efficiency would be 5.2%. With so indirect a gap a real film also absorbs with a phonon's help, as silicon does, and could be far more efficient. That is as uncertain as the absorption near the edge.", "The shift exceeds the gap that it corrects, so the strength of the absorption near the edge is uncertain. Where that absorption is strong, the index is uncertain too, even at long wavelengths. In a magnet one shift for all transitions is crude, and those within an ion's own shell, which colour many such crystals, are missing. Its magnetic order, with its orbitals, has less symmetry than the given structure, and so adds to any difference between polarisations. Domains, or warmth, would average that part out.", "The order of its spins splits polarisations that the given structure makes alike, so the spread of the onsets is unsure, and the birefringence may owe something to that order.", "The remaining notes are on the crystal's structure and ground state.", "In r²SCAN+rVV10, a gap as narrow as this crystal's is often half the real one, or less."]}, "run_times": {"this_property": ["HSE06 single point with band energies (18 atoms, 18 k-points, bands at 4 k-points, spin-polarised): 48 s on 16 vCPUs (Intel Xeon).", "r²SCAN+rVV10 single point with independent-particle optics (18 atoms, 245 k-points, 156 bands, k·p interpolation between the k-points, spin-polarised): 75 s on 16 vCPUs (Intel Xeon).", "r²SCAN+rVV10 single point with independent-particle optics (18 atoms, 245 k-points, 1 k-point for the optics, 29 empty bands, spin-polarised): 56 s on 16 vCPUs (Intel Xeon).", "Together these used 48 vCPU-minutes."]}}